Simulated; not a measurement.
{"formula": "SrCa3Si2", "space_group": "Pmc2_1", "property": "phonon spectrum", "method": {"name": "harmonic phonons by finite displacements in r²SCAN", "program": "The DFT code for the forces and phonopy 4.13 for the interpolation, with our own scripts for the force constants and sums", "known_error": "In our tests of r²SCAN on insulators without moments, the highest optical frequency at Γ, without any longitudinal shift, was typically 1.3% from the measured one (91 crystals) and the entropy at 298 K 1.2% (62), with nine in ten within about 6 and 4%, but one soft polar mode was 30% too low."}, "notes": ["The force constants are from frozen waves at 8 distinct wavevectors, on a superlattice that is at least 9 Å across.", "The LO–TO splitting is from Born charges and ε∞ found by perturbation theory with r²SCAN.", "The optical frequencies at Γ are without the shift of the longitudinal modes.", "On a superlattice under 10 Å across the displacements may be off by 5% or more, since it has few of the long waves on which they rest.", "The sums over the modes are given whether or not the crystal survives to each temperature, and leave out anharmonicity and thermal expansion.", "An instability between the calculated wavevectors could be missed, as could a weak one to a uniform strain.", "The Debye temperature is that of a Debye spectrum with the same mean frequency, and can lie far from the usual one, which rests on the sound waves.", "The dispersion's lines are in the reciprocal axes of the conventional cell, and run from Γ up to the wave that doubles the primitive cell. A point with * is interpolated, which is least sure for the lowest branches, and can make a real mode imaginary. At ζ = 0 the longitudinal modes have their shift for that direction. On a superlattice under 10 Å across, a low mode with * can be off by half or more, as one was in our test of HfVGe.", "Wavevectors q are in the reciprocal axes of the conventional cell."], "values": {"has_imaginary_modes": false, "highest_frequency_cm-1": 294, "optical_frequencies_at_gamma_cm-1": [81, 82, 90, 92, 93, 110, 111, 111, 124, 127, 131, 134, 140, 146, 161, 167, 173, 179, 185, 188, 194, 198, 200, 207, 221, 228, 230, 233, 234, 236, 242, 261, 263], "highest_longitudinal_frequency_at_gamma_cm-1": 294, "frequencies_at_zone_boundary_cm-1": {"q = (0, 1/2, 0)": [45, 49, 59, 60, 77, 83, 97, 107, 107, 114, 115, 118, 118, 126, 144, 146, 152, 161, 169, 171, 176, 177, 180, 188, 200, 206, 212, 216, 229, 229, 233, 234, 238, 255, 275, 292], "q = (0, 0, 1/2)": [53, 53, 68, 68, 82, 82, 95, 95, 98, 98, 119, 119, 123, 123, 134, 134, 146, 146, 164, 164, 169, 169, 198, 198, 214, 214, 229, 229, 233, 233, 233, 233, 250, 250, 263, 263], "q = (1/2, 1/2, 0)": [62, 68, 70, 71, 81, 96, 98, 101, 104, 113, 114, 116, 127, 141, 143, 146, 163, 170, 171, 178, 190, 190, 191, 191, 196, 203, 207, 214, 226, 226, 239, 242, 246, 250, 254, 262], "q = (1/2, 0, 0)": [62, 69, 77, 82, 85, 87, 91, 95, 96, 102, 111, 124, 142, 142, 145, 151, 161, 172, 176, 180, 180, 181, 195, 198, 199, 201, 212, 216, 226, 230, 231, 234, 250, 250, 256, 263], "q = (1/2, 0, 1/2)": [64, 64, 65, 65, 91, 91, 97, 97, 98, 98, 117, 117, 136, 136, 136, 136, 163, 163, 166, 166, 193, 193, 198, 198, 205, 205, 212, 212, 230, 230, 243, 243, 246, 246, 256, 256], "q = (0, 1/2, 1/2)": [66, 66, 72, 72, 80, 80, 91, 91, 106, 106, 117, 117, 127, 127, 140, 140, 155, 155, 163, 163, 172, 172, 178, 178, 201, 201, 222, 222, 229, 229, 233, 233, 258, 258, 275, 275], "q = (1/2, 1/2, 1/2)": [67, 67, 67, 67, 91, 91, 97, 97, 98, 98, 115, 115, 134, 134, 139, 139, 161, 161, 161, 161, 192, 192, 193, 193, 209, 209, 220, 220, 228, 228, 241, 241, 243, 243, 258, 258]}, "dispersion_cm-1": {"(ζ, 0, 0)": {"ζ = 0": [0, 0, 0, 81, 82, 90, 92, 93, 110, 111, 111, 124, 131, 134, 140, 146, 148, 161, 167, 177, 179, 185, 188, 194, 198, 200, 207, 221, 228, 233, 234, 236, 242, 261, 263, 282], "ζ = 1/4*": [51, 57, 73, 76, 82, 84, 87, 88, 99, 115, 115, 122, 133, 136, 142, 154, 159, 167, 170, 174, 183, 191, 193, 196, 198, 199, 201, 212, 228, 230, 235, 238, 239, 256, 258, 277], "ζ = 1/2": [62, 69, 77, 82, 85, 87, 91, 95, 96, 102, 111, 124, 142, 142, 145, 151, 161, 172, 176, 180, 180, 181, 195, 198, 199, 201, 212, 216, 226, 230, 231, 234, 250, 250, 256, 263]}, "(0, ζ, 0)": {"ζ = 0": [0, 0, 0, 81, 82, 92, 92, 93, 111, 111, 111, 124, 127, 132, 134, 140, 146, 163, 172, 173, 183, 185, 188, 194, 200, 201, 210, 221, 228, 230, 233, 234, 242, 252, 261, 294], "ζ = 1/4*": [27, 27, 46, 72, 78, 83, 96, 102, 110, 112, 113, 122, 125, 127, 140, 143, 149, 166, 168, 170, 172, 183, 184, 193, 201, 206, 213, 218, 228, 230, 233, 234, 238, 253, 269, 293], "ζ = 1/2": [45, 49, 59, 60, 77, 83, 97, 107, 107, 114, 115, 118, 118, 126, 144, 146, 152, 161, 169, 171, 176, 177, 180, 188, 200, 206, 212, 216, 229, 229, 233, 234, 238, 255, 275, 292]}, "(0, 0, ζ)": {"ζ = 0": [0, 0, 0, 82, 82, 90, 92, 93, 110, 111, 113, 124, 127, 131, 134, 146, 148, 161, 167, 173, 179, 185, 189, 198, 199, 207, 221, 228, 230, 233, 234, 236, 241, 248, 263, 270], "ζ = 1/4*": [30, 37, 49, 74, 82, 85, 91, 93, 104, 109, 113, 121, 126, 132, 136, 145, 145, 154, 159, 171, 172, 175, 195, 197, 208, 209, 228, 228, 230, 233, 233, 239, 242, 249, 262, 268], "ζ = 1/2": [53, 53, 68, 68, 82, 82, 95, 95, 98, 98, 119, 119, 123, 123, 134, 134, 146, 146, 164, 164, 169, 169, 198, 198, 214, 214, 229, 229, 233, 233, 233, 233, 250, 250, 263, 263]}}, "density_of_states": {"bin_width_cm-1": 20, "percent_of_modes": [0, 1, 3, 8, 11, 9, 8, 8, 10, 10, 9, 11, 7, 4, 0]}, "mean_frequency_cm-1": 161, "mean_frequency_by_element_cm-1": {"Sr": 98, "Ca": 156, "Si": 201}, "debye_temperature_of_the_mean_frequency_K": 309, "widest_gap_cm-1": 0, "zero_point_energy_meV_per_atom": 30.0, "vibrational_free_energy_meV_per_atom": {"50 K": 29, "100 K": 26, "200 K": 6, "298 K": -24, "600 K": -161, "1000 K": -401}, "vibrational_entropy_J_per_K_mol_atoms": {"50 K": 3.5, "100 K": 11.6, "200 K": 25.1, "298 K": 34.2, "600 K": 51.2, "1000 K": 63.8}, "isochoric_heat_capacity_J_per_K_mol_atoms": {"50 K": 7.3, "100 K": 16.2, "200 K": 22.1, "298 K": 23.6, "600 K": 24.6, "1000 K": 24.8}, "isochoric_specific_heat_at_298_K_J_per_g_K": 0.535, "mean_on_site_force_constant_N_per_m": {"Sr": 57, "Ca": 65, "Si": 71}, "rms_displacement_along_one_axis_at_298_K_Å": {"Sr": 0.114, "Ca": 0.117, "Si": 0.106}, "rms_displacement_along_one_axis_at_0_K_Å": {"Sr": 0.047, "Ca": 0.057, "Si": 0.058}, "rms_displacement_by_axis_at_298_K_Å": {"Sr": {"a": 0.119, "b": 0.116, "c": 0.106}, "Ca": {"a": 0.118, "b": 0.111, "c": 0.122}, "Si": {"a": 0.105, "b": 0.104, "c": 0.11}}}, "structure": {"cell": {"a": 4.876, "b": 9.045, "c": 7.881}, "sites": [["Sr", "2a", 0, 0.0704, 0], ["Ca", "2a", 0, 0.3294, 0.3695], ["Ca", "2b", 0.5, 0.1801, 0.6691], ["Ca", "2b", 0.5, 0.4265, 0.043], ["Si", "2a", 0, 0.357, 0.7565], ["Si", "2b", 0.5, 0.1485, 0.28]], "relaxed_in": "r²SCAN", "starting_structure": "a calculated one from the Alexandria database"}, "ground_state": {"method": "r²SCAN", "program": "dft", "energy_above_hull_meV_per_atom": 6, "magnetic_order": "none"}, "notes_on_the_results": {"notes": ["The zone's boundary is listed only where a wave doubles the cell. The softest mode there has 55% of its kinetic energy on Sr, 26% on Ca and 19% on Si, and moves the atoms mostly along a. Sr moves furthest.", "The spectrum has no gap wider than 6 cm⁻¹.", "The remaining notes are on the crystal's structure and ground state.", "At its size, the gap in r²SCAN is typically 20 to 40% too narrow, by our tests, and can be under half the real one."]}, "run_times": {"this_property": ["r²SCAN single point (12 atoms, 192 k-points): 43 s on 4 vCPUs (AMD EPYC).", "r²SCAN single point, 98 runs: from 17 s (12 atoms, 192 k-points) to 82 s (24 atoms, 96 k-points) on 16 vCPUs, summing to 64 min.", "r²SCAN DFPT permittivity and Born charges with their ground state (12 atoms, 120 k-points, further k-points of its own for the field's response): 1.7 min on 16 vCPUs (AMD EPYC).", "phonopy, phonon spectrum and thermal properties from given force constants (12 atoms): 2 s on 4 vCPUs (AMD EPYC).", "phonopy, phonon density of states from given force constants (12 atoms): 1 s on 4 vCPUs (AMD EPYC).", "phonopy, phonon dispersion from given force constants (12 atoms): 1 s on 4 vCPUs (AMD EPYC).", "Together these used 17 vCPU-hours."]}}